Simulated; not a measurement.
{"formula": "Na6IrO6", "space_group": "R-3", "property": "band gap", "method": {"name": "HSE06, without phonons or spin–orbit coupling", "program": "dft", "known_error": "In our one test on a magnet of a 4d or 5d metal HSE06's gap was about 2 eV wider than the measured one, and in 44 magnetic insulators of 3d metals it missed by 0.7 eV on average."}, "notes": ["Whether the gap is direct is judged in the zone of the magnetic cell, which is twice as large as the crystal's primitive cell and folds its bands.", "Spin–orbit coupling, which is left out, may change this gap.", "The remaining notes are on the crystal's structure and ground state.", "The magnetic orders were compared without spin–orbit coupling, which is strong on Ir, and can change which is lowest.", "r²SCAN can choose the wrong magnetic order, or give one to a crystal that really has none."], "structure": {"cell": {"a": 8.842, "c": 7.336}, "sites": [["Na", "18f", 0.0483, 0.2617, 0.6696], ["Ir", "3a", 0, 0, 0], ["O", "18f", 0.0448, 0.1982, 0.1567]], "relaxed_in": "r²SCAN", "starting_structure": "a guess, made by putting other elements into another crystal's structure, and relaxing or resizing it with learned potentials"}, "values": {"band_gap_eV": 2.36, "gap_type": "indirect", "least_direct_gap_eV": 2.4, "band_gap_with_spin_orbit_eV": null}, "ground_state": {"method": "r²SCAN", "program": "dft", "energy_above_hull_meV_per_atom": 0, "band_gap_eV": 1.14, "band_gap_with_spin_orbit_eV": 0.94, "magnetic_order": "antiferromagnetic"}, "notes_on_the_results": {"notes": ["HSE06 with spin–orbit coupling isn't set up here for magnets. The change that the coupling makes in r²SCAN would leave a gap of 2.16 eV, but what it does to this partly filled shell there needn't hold in HSE06."]}, "run_times": {"this_property": ["HSE06 single point with band energies (26 atoms, 3×3×3 k-mesh, bands at 5 k-points, spin-polarised): 38 s on 16 vCPUs (AMD EPYC)."]}}